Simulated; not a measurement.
{"film": "amorphous In–Ga oxide (In:Ga = 1:2)", "defect": "an oxygen vacancy", "method": "Plane-wave PAW DFT in VASP 6.6.1, with the potentials In_d, Ga_d_GW, Zn, O and H, at 450 eV, in a periodic amorphous cell of about 72 metal atoms, made self-consistent at the one k-point (¼, ¼, ¼). Each run begins with a rough one in PBEsol, which in a charged cell gives a BRMIX warning, as it starts from neutral atoms. Every run is a single point at a structure that r²SCAN relaxed in our DFT code, in a cell that a learned potential had quenched. A defect's structure is a minimum from a search about one site. It needn't be the lowest there, nor its charge the stable one. The cell has one defect for about 100 O, and a uniform background cancels any charge. Its O are matched to the perfect film's by the least movement, which also names any vacant site, and a distance from the defect is from the nearest of that site and its H. The O K edge is the absorption of X-rays by one O's 1s electron, in the dipole approximation, as the mean of three polarisations. The cell is made self-consistent, without spin, with a whole 1s electron or half of one taken from that O and from the cell, in the meta-GGA r²SCAN or LAK. With that density held, the empty levels are found at four special k-points. A line's energy is its level, plus the cost in total energy of the whole hole in the same functional, plus one constant for each method, which puts crystalline ZnO's highest peak at 537.6 eV, the median of seven published spectra, which span 1.1 eV. Lines are Gaussians, 1 eV wide at half height, and there are no vibrations or excitations of a second electron. Everything is for 528 to 548 eV. The edge is where the cross-section first reaches 0.25 Mb, the mean energy is weighted by it, and a peak is a maximum that stands out by 3% of the highest. An initial-state shift is the depth of r²SCAN's 1s level with no hole, less the mean in the perfect cell. For that, the levels of the half of the atoms that lie furthest from the defect are aligned with the perfect cell's. The O is the hydroxyl's, or at a vacancy the one within 4 Å whose level the vacancy changes most, up or down. It's compared with the O at the same site of the perfect film. A film's spectrum would be the mean over all its O. The initial-state shifts aren't corrected for the charged defect's periodic images or background. In, Ga and Zn count as bonded to O within 2.65, 2.35 and 2.5 Å, and to H within 2.45, 2.2 and 2.25, and H to O within 1.3.", "film's_making": "The film is modelled by 8 cubic, periodic and stoichiometric cells of 180 atoms, with no surface and no hydrogen of their own. A learned potential cooled each from a melt, at 10 K/ps from 1,900 to 700 K, at no pressure. r²SCAN relaxed the cells to zero pressure, though a cube keeps a shear stress of about 1 GPa, and aged them: it put a vacancy (neutral, and +2) or a proton at each O, or a hydride beside each metal atom, relaxed, undid that and relaxed again, and kept any form that was over 0.04 eV lower with no O–O or metal–metal bond. A wider search can still find lower ones. A sputtered or ALD film isn't made so, and its structure may differ.", "known_errors": "At three sites in r²SCAN with a whole hole, a 3×3×3 mesh in place of the four k-points changed the cross-section by 1% on average, and moved the edge and peaks by at most 0.1 eV, though a faint peak can come or go. No larger cell was tried, and no second code has repeated a spectrum.", "lab_check": "Six measured peaks of crystalline β-Ga₂O₃, In₂O₃ and Mg(OH)₂ were compared with our nearest ones. On the scale that we had fixed beforehand, from the highest peaks of ZnO and MgO, r²SCAN's with a whole hole were 1.0 eV off on average, or 30% of the peaks' spacing, which misses our bar of 15%. That matched different peaks of MgO, so after seeing the spectra we set the scale here on ZnO alone. On it the miss is 0.5 eV (15%) with a whole hole in either functional, which is no fresh test. Half a hole does as well on the oxides, but gives no separate first peak in the hydroxide. The heights weren't checked, and we found no measured spectrum of a film like these or of a defect.", "series": "O K edges: oxygen vacancies in amorphous In–Ga oxide (In:Ga = 1:2)", "cell": {"name": "cell 6, site 92", "atoms_with_no_defect": "In24 Ga48 O108", "side_Å": 13.07, "film's_density_g/cm³": 5.82}, "charge": "+2", "metals_about_the_vacant_site_in_the_perfect_film": "Ga2", "atoms_within_4_Å_of_the_defect_or_described_below,_by_their_numbers_in_this_cell,_xyz_in_Å": "the vacant site: 0.00 0.00 0.00; Ga 36: -1.75 0.50 1.15; O 143: 2.03 -1.18 1.06; O 121: 2.31 0.23 -1.26; Ga 25: 2.00 -1.63 -0.76; O 146: -2.60 0.95 -0.31; O 165: -0.83 1.72 2.13; Ga 32: 1.75 1.91 -1.23; O 116: 0.65 -1.79 -2.17; O 176: 0.36 1.74 -2.49; O 125: -1.57 -0.36 -2.65; O 118: -1.98 -0.81 2.34; O 115: 2.01 1.59 1.94; O 175: -2.72 -1.95 -0.32; In 19: -1.41 -2.47 -1.80; O 174: -0.51 -3.11 1.31; In 18: 0.94 -2.24 2.54; Ga 33: 0.68 1.33 3.19; In 17: -2.02 1.80 -2.31; In 12: 0.38 -0.17 -3.57; Ga 71: 3.11 0.12 1.87; O 88: 1.31 3.39 -0.24; O 94: 0.78 -0.48 3.65", "O": "atom 146", "is": "the most changed O within 4 Å", "neighbours_(and_how_many_O_each_metal_has)": "Ga at 1.75 Å (3 O), In at 2.15 Å (5 O), In at 2.26 Å (7 O)", "from_the_defect_Å": 2.79, "in_the_perfect_film": "Ga at 1.81 Å (4 O), In at 2.05 Å (5 O), In at 2.22 Å (7 O)", "moved_from_there_Å": 0.04, "initial-state_shift_in_r²SCAN_eV": 0.44, "of_which_the_change_from_the_perfect_film_eV": 0.78, "absorption_in_the_perfect_film": {"cross-section_in_Mb_at_every_0.5_eV_from_528_eV": {"r²SCAN, whole hole": "0.00 0.00 0.00 0.00 0.00 0.02 0.09 0.22 0.38 0.57 0.78 0.96 0.92 0.72 0.62 0.64 0.66 0.62 0.56 0.48 0.48 0.60 0.77 0.83 0.79 0.70 0.63 0.57 0.51 0.50 0.48 0.46 0.41 0.34 0.30 0.34 0.37 0.36 0.36 0.35 0.31", "r²SCAN, half a hole": "0.00 0.00 0.00 0.00 0.01 0.04 0.12 0.24 0.39 0.54 0.74 0.96 0.90 0.70 0.68 0.79 0.78 0.75 0.66 0.54 0.55 0.71 0.85 0.90 0.89 0.83 0.81 0.78 0.73 0.65 0.63 0.59 0.46 0.38 0.40 0.42 0.42 0.42 0.42 0.39 0.34", "LAK, whole hole": "0.00 0.00 0.00 0.00 0.00 0.03 0.10 0.23 0.39 0.56 0.76 0.93 0.91 0.72 0.62 0.62 0.63 0.59 0.54 0.47 0.46 0.57 0.73 0.80 0.77 0.69 0.62 0.55 0.49 0.49 0.47 0.45 0.41 0.33 0.30 0.34 0.37 0.36 0.35 0.33 0.30"}, "peaks_in_eV_(and_Mb)": {"r²SCAN, whole hole": "533.7 (0.98), 535.9 (0.66), 539.5 (0.83), 546.1 (0.37)", "r²SCAN, half a hole": "533.6 (0.98), 535.7 (0.80), 539.7 (0.91), 546.6 (0.42)", "LAK, whole hole": "533.7 (0.95), 539.5 (0.80), 546.0 (0.37)"}, "edge_eV": {"r²SCAN, whole hole": 531.6, "r²SCAN, half a hole": 531.52, "LAK, whole hole": 531.55}, "mean_energy_eV": {"r²SCAN, whole hole": 538.74, "r²SCAN, half a hole": 539.01, "LAK, whole hole": 538.72}}, "absorption_with_the_defect": {"cross-section_in_Mb_at_every_0.5_eV_from_528_eV": {"r²SCAN, whole hole": "0.00 0.00 0.00 0.00 0.02 0.15 0.41 0.51 0.74 0.85 0.67 0.71 0.84 0.78 0.63 0.49 0.43 0.44 0.50 0.53 0.45 0.41 0.50 0.63 0.69 0.68 0.59 0.49 0.48 0.49 0.48 0.49 0.49 0.46 0.39 0.34 0.38 0.42 0.40 0.37 0.37", "r²SCAN, half a hole": "0.00 0.00 0.00 0.00 0.01 0.09 0.25 0.49 0.83 0.93 0.76 0.76 0.93 0.96 0.80 0.66 0.56 0.57 0.64 0.58 0.46 0.48 0.61 0.73 0.80 0.78 0.66 0.61 0.61 0.61 0.60 0.60 0.58 0.50 0.42 0.44 0.47 0.46 0.43 0.42 0.42", "LAK, whole hole": "0.00 0.00 0.00 0.00 0.06 0.30 0.47 0.47 0.72 0.71 0.59 0.72 0.84 0.76 0.62 0.49 0.42 0.44 0.49 0.51 0.43 0.39 0.47 0.59 0.66 0.66 0.58 0.49 0.47 0.48 0.49 0.49 0.48 0.45 0.38 0.34 0.39 0.43 0.40 0.36 0.36"}, "peaks_in_eV_(and_Mb)": {"r²SCAN, whole hole": "532.3 (0.86), 534.0 (0.85), 537.3 (0.54), 540.1 (0.70), 546.5 (0.42)", "r²SCAN, half a hole": "532.4 (0.94), 534.3 (0.98), 537.1 (0.64), 540.2 (0.81), 546.1 (0.48)", "LAK, whole hole": "531.0 (0.47), 532.2 (0.76), 534.0 (0.84), 537.3 (0.51), 540.2 (0.67), 543.5 (0.49), 546.5 (0.43)"}, "edge_eV": {"r²SCAN, whole hole": 530.68, "r²SCAN, half a hole": 531.01, "LAK, whole hole": 530.42}, "mean_energy_eV": {"r²SCAN, whole hole": 538.53, "r²SCAN, half a hole": 538.7, "LAK, whole hole": 538.5}}, "change_from_the_perfect_film_eV": {"edge": {"r²SCAN, whole hole": -0.92, "r²SCAN, half a hole": -0.51, "LAK, whole hole": -1.14}, "mean energy": {"r²SCAN, whole hole": -0.21, "r²SCAN, half a hole": -0.31, "LAK, whole hole": -0.23}}, "run_times": ["r²SCAN ground state, with core levels and field gradients, in VASP, 2 runs (179 to 180 atoms): 742 to 899 s each on 16 vCPUs (Intel Xeon).", "r²SCAN single point with a core hole, and its absorption at that density, in VASP, 2 runs (179 to 180 atoms): 1,498 to 2,546 s each on 16 vCPUs (AMD EPYC, Intel Xeon).", "r²SCAN single point with half a core hole, and its absorption at that density, in VASP, 2 runs (179 to 180 atoms): 2,448 to 2,490 s each on 16 vCPUs (Intel Xeon).", "LAK single point with a core hole, and its absorption at that density, in VASP, 2 runs (179 to 180 atoms): 2,655 to 2,903 s each on 16 vCPUs (AMD EPYC, Intel Xeon).", "LAK ground state, with core levels and field gradients, in VASP, 2 runs (179 to 180 atoms): 842 to 903 s each on 16 vCPUs (Intel Xeon)."]}